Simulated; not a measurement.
{"material": "Si₀.₁₅₆₂₅Ge₀.₇₈₁₂₅Sn₀.₀₆₂₅/Ge on Ge(001)", "family": "junctions of silicon, germanium and tin", "design": {"substrate": "Ge", "face": "001", "first": "Si0.15625Ge0.78125Sn0.0625", "second": "Ge"}, "junction": "Si₀.₁₅₆₂₅Ge₀.₇₈₁₂₅Sn₀.₀₆₂₅/Ge on Ge(001)", "substrate": "Ge", "face": "001", "method": "VASP. Each layer is strained to the substrate's lattice and relaxed in r²SCAN+rVV10. Its band edges are HSE06's, plus the shift that spin–orbit coupling gives the valence edge in r²SCAN. A superlattice of the two, relaxed in r²SCAN, lines them up. An alloy's conduction edge is the centre of its lowest unfolded valley. Its valence edge comes from the centre of its cell's three top levels, split again by the standard three-band formula, with its parents' calculated splitting under this strain and the cell's own strength of spin–orbit coupling.", "check_against_measurements": {"summary": "Against 19 measured junctions on (001), the barrier for holes missed by 0.10 eV on average, which passed narrowly. Most were measured by only one laboratory each, 17 have pure silicon as one side, and only three differ in tin, by up to 10%. The four barriers for electrons all join silicon to alloys with at most 35% germanium, so those in germanium-rich or tin alloys are unchecked, as are junctions of germanium with its tin alloys, the (110) face and the gaps.", "properties": {"barrier for holes": {"bar": "met", "least_change_taken_as_resolved": "0.2 eV"}, "barrier for electrons": {"bar": "missed, with only four measured junctions against the six needed, though those were 0.05 eV off on average", "least_change_taken_as_resolved": "0.2 eV"}}}, "limits": "The atoms are at rest and the interfaces abrupt. Each layer is taken as coherent and uniform, whether or not it could be grown so. This method's gaps are mostly too small, by up to about 0.3 eV in cubic III–V compounds, 0.5 in cubic II–VI ones and 0.9 in ZnO, so it can close a narrow gap that is really open. Against the centre of the top levels in cells of 256 atoms, in r²SCAN without spin–orbit coupling, an alloy's valence edge was mostly within 0.04 eV, but up to 0.12 too low in alloys of very unlike anions, whose highest, partly localised level lay up to 0.18 above it. The small cell also mixes the valleys, so the conduction edge can lie 0.3 eV above the cell's lowest level, and is then uncertain by about 0.1.", "definition": "A barrier is the step in energy that a carrier meets in passing from the first layer into the second, as the mean of the superlattice's two interfaces. For electrons it is the second layer's conduction edge less the first's, and for holes the first layer's valence edge less the second's.", "barriers_eV": {"HSE06": {"electrons": -0.035, "holes": -0.026}, "HSE06 with spin–orbit coupling": {"electrons": -0.035, "holes": -0.025}}, "alignment_as_calculated": "of type I, with both carriers in the second layer, though its smaller barrier is near enough to zero for the method's error to change the type", "first_layer": {"material": "Si0.15625Ge0.78125Sn0.0625", "cell": "one special quasirandom structure of 32 atoms", "unstrained_a_by_Vegards_law_A": 5.671, "mean_strain_in_plane_percent": -0.37, "strain_along_growth_axis_percent": 0.24, "mean_tensile_stress_in_plane_GPa": -0.5, "mean_bond_lengths_A": {"Ge–Ge": 2.449, "Ge–Sn": 2.571, "Si–Ge": 2.41, "Si–Si": 2.368, "Si–Sn": 2.543}, "band_gap_eV": {"HSE06": 0.872, "HSE06 with spin–orbit coupling": 0.776}, "HSE06_valleys_above_conduction_edge_eV": {"L": [0.03, 0.0, 0.0, 0.02], "Δ": [0.07, 0.07, 0.1], "X": [0.17, 0.21, 0.2], "Γ": [0.25]}, "splitting_of_top_two_valence_bands_from_its_parents_under_this_strain_eV": 0.035, "small_cells_own_highest_level_above_the_valence_edge_eV": 0.006, "structure_before_relaxing": {"cell_A": [[7.99, 0.0, 0.0], [0.0, 7.99, 0.0], [0.0, 0.0, 11.382]], "symbols": ["Ge", "Ge", "Ge", "Sn", "Si", "Ge", "Ge", "Ge", "Ge", "Ge", "Ge", "Ge", "Ge", "Ge", "Ge", "Ge", "Ge", "Sn", "Ge", "Si", "Ge", "Si", "Ge", "Si", "Ge", "Ge", "Si", "Ge", "Ge", "Ge", "Ge", "Ge"], "positions_A": [[0.0, 0.0, 0.711], [1.998, 0.0, 2.134], [1.998, 1.998, 3.557], [0.0, 1.998, 4.979], [0.0, 0.0, 6.402], [1.998, 0.0, 7.825], [1.998, 1.998, 9.248], [0.0, 1.998, 10.67], [0.0, 3.995, 0.711], [1.998, 3.995, 2.134], [1.998, 5.993, 3.557], [0.0, 5.993, 4.979], [0.0, 3.995, 6.402], [1.998, 3.995, 7.825], [1.998, 5.993, 9.248], [0.0, 5.993, 10.67], [3.995, 0.0, 0.711], [5.993, 0.0, 2.134], [5.993, 1.998, 3.557], [3.995, 1.998, 4.979], [3.995, 0.0, 6.402], [5.993, 0.0, 7.825], [5.993, 1.998, 9.248], [3.995, 1.998, 10.67], [3.995, 3.995, 0.711], [5.993, 3.995, 2.134], [5.993, 5.993, 3.557], [3.995, 5.993, 4.979], [3.995, 3.995, 6.402], [5.993, 3.995, 7.825], [5.993, 5.993, 9.248], [3.995, 5.993, 10.67]]}, "structure_after_relaxing": {"cell_A": [[7.99, 0.0, 0.0], [0.0, 7.99, 0.0], [0.0, 0.0, 11.37]], "symbols": ["Ge", "Ge", "Ge", "Sn", "Si", "Ge", "Ge", "Ge", "Ge", "Ge", "Ge", "Ge", "Ge", "Ge", "Ge", "Ge", "Ge", "Sn", "Ge", "Si", "Ge", "Si", "Ge", "Si", "Ge", "Ge", "Si", "Ge", "Ge", "Ge", "Ge", "Ge"], "positions_A": [[0.083, 0.004, 0.648], [2.028, -0.008, 2.099], [2.106, 1.989, 3.507], [0.01, 1.978, 5.02], [-0.033, -0.092, 6.496], [1.992, -0.014, 7.813], [2.021, 2.01, 9.231], [0.009, 2.011, 10.636], [-0.007, 3.995, 0.72], [2.02, 4.002, 2.114], [2.001, 6.0, 3.558], [-0.016, 6.003, 5.014], [0.009, 4.076, 6.493], [2.019, 4.007, 7.834], [2.015, 5.981, 9.228], [0.011, 5.983, 10.632], [3.921, 0.016, 0.591], [5.972, -0.028, 2.136], [5.876, 2.089, 3.584], [3.979, 2.007, 4.995], [4.025, 0.021, 6.388], [5.995, -0.011, 7.818], [5.972, 1.965, 9.23], [3.989, 2.006, 10.624], [4.004, 3.989, 0.666], [5.971, 4.035, 2.144], [5.993, 5.91, 3.637], [4.011, 5.978, 4.983], [3.979, 3.969, 6.387], [5.967, 4.001, 7.838], [5.975, 6.023, 9.224], [3.986, 5.988, 10.626]]}}, "second_layer": {"material": "Ge", "cell": "four atoms", "unstrained_a_by_Vegards_law_A": 5.65, "mean_strain_in_plane_percent": 0.0, "strain_along_growth_axis_percent": 0.0, "mean_tensile_stress_in_plane_GPa": -0.0, "mean_bond_lengths_A": {"Ge–Ge": 2.447}, "band_gap_eV": {"HSE06": 0.812, "HSE06 with spin–orbit coupling": 0.716}, "HSE06_valleys_above_conduction_edge_eV": {"L": [-0.0, -0.0, 0.0, 0.0], "Γ": [0.09], "Δ": [0.24, 0.24, 0.24], "X": [0.44, 0.44, 0.44]}, "r2SCAN_splitting_of_top_two_valence_bands_eV": 0.0, "structure_before_relaxing": {"cell_A": [[3.995, 0.0, 0.0], [0.0, 3.995, 0.0], [0.0, 0.0, 5.65]], "symbols": ["Ge", "Ge", "Ge", "Ge"], "positions_A": [[0.0, 0.0, 0.706], [1.998, 0.0, 2.119], [1.998, 1.998, 3.531], [0.0, 1.998, 4.944]]}, "structure_after_relaxing": {"cell_A": [[3.995, 0.0, 0.0], [0.0, 3.995, 0.0], [0.0, 0.0, 5.65]], "symbols": ["Ge", "Ge", "Ge", "Ge"], "positions_A": [[0.0, 0.0, 0.706], [1.998, 0.0, 2.119], [1.998, 1.998, 3.531], [0.0, 1.998, 4.944]]}}, "superlattice_before_relaxing": {"cell_A": [[7.99, 0.0, 0.0], [0.0, 7.99, 0.0], [0.0, 0.0, 34.004]], "symbols": ["Ge", "Ge", "Ge", "Sn", "Si", "Ge", "Ge", "Ge", "Ge", "Ge", "Ge", "Ge", "Ge", "Ge", "Ge", "Ge", "Ge", "Sn", "Ge", "Si", "Ge", "Si", "Ge", "Si", "Ge", "Ge", "Si", "Ge", "Ge", "Ge", "Ge", "Ge", "Ge", "Ge", "Ge", "Sn", "Ge", "Ge", "Ge", "Ge", "Ge", "Sn", "Ge", "Si", "Ge", "Ge", "Si", "Ge", "Ge", "Ge", "Ge", "Ge", "Ge", "Ge", "Ge", "Ge", "Ge", "Ge", "Ge", "Ge", "Ge", "Ge", "Ge", "Ge", "Ge", "Ge", "Ge", "Ge", "Ge", "Ge", "Ge", "Ge", "Ge", "Ge", "Ge", "Ge", "Ge", "Ge", "Ge", "Ge", "Ge", "Ge", "Ge", "Ge", "Ge", "Ge", "Ge", "Ge", "Ge", "Ge", "Ge", "Ge", "Ge", "Ge", "Ge", "Ge"], "positions_A": [[0.083, 0.004, 0.648], [2.028, 7.982, 2.099], [2.106, 1.989, 3.507], [0.01, 1.978, 5.02], [7.957, 7.899, 6.496], [1.992, 7.976, 7.813], [2.021, 2.01, 9.231], [0.009, 2.011, 10.636], [7.983, 3.995, 0.72], [2.02, 4.002, 2.114], [2.001, 6.0, 3.558], [7.975, 6.003, 5.014], [0.009, 4.076, 6.493], [2.019, 4.007, 7.834], [2.015, 5.981, 9.228], [0.011, 5.983, 10.632], [3.921, 0.016, 0.591], [5.972, 7.962, 2.136], [5.876, 2.089, 3.584], [3.979, 2.007, 4.995], [4.025, 0.021, 6.388], [5.995, 7.98, 7.818], [5.972, 1.965, 9.23], [3.989, 2.006, 10.624], [4.004, 3.989, 0.666], [5.971, 4.035, 2.144], [5.993, 5.91, 3.637], [4.011, 5.978, 4.983], [3.979, 3.969, 6.387], [5.967, 4.001, 7.838], [5.975, 6.023, 9.224], [3.986, 5.988, 10.626], [0.083, 0.004, 12.018], [2.028, 7.982, 13.469], [2.106, 1.989, 14.876], [0.01, 1.978, 16.389], [7.983, 3.995, 12.09], [2.02, 4.002, 13.484], [2.001, 6.0, 14.928], [7.975, 6.003, 16.383], [3.921, 0.016, 11.961], [5.972, 7.962, 13.505], [5.876, 2.089, 14.953], [3.979, 2.007, 16.364], [4.004, 3.989, 12.035], [5.971, 4.035, 13.513], [5.993, 5.91, 15.006], [4.011, 5.978, 16.352], [7.99, 7.99, 17.761], [1.998, 7.99, 19.173], [1.998, 1.998, 20.586], [7.99, 1.998, 21.998], [7.99, 7.99, 23.411], [1.998, 7.99, 24.823], [1.998, 1.998, 26.236], [7.99, 1.998, 27.648], [7.99, 7.99, 29.061], [1.998, 7.99, 30.473], [1.998, 1.998, 31.886], [7.99, 1.998, 33.298], [7.99, 3.995, 17.761], [1.998, 3.995, 19.173], [1.998, 5.993, 20.586], [7.99, 5.993, 21.998], [7.99, 3.995, 23.411], [1.998, 3.995, 24.823], [1.998, 5.993, 26.236], [7.99, 5.993, 27.648], [7.99, 3.995, 29.061], [1.998, 3.995, 30.473], [1.998, 5.993, 31.886], [7.99, 5.993, 33.298], [3.995, 7.99, 17.761], [5.993, 7.99, 19.173], [5.993, 1.998, 20.586], [3.995, 1.998, 21.998], [3.995, 7.99, 23.411], [5.993, 7.99, 24.823], [5.993, 1.998, 26.236], [3.995, 1.998, 27.648], [3.995, 7.99, 29.061], [5.993, 7.99, 30.473], [5.993, 1.998, 31.886], [3.995, 1.998, 33.298], [3.995, 3.995, 17.761], [5.993, 3.995, 19.173], [5.993, 5.993, 20.586], [3.995, 5.993, 21.998], [3.995, 3.995, 23.411], [5.993, 3.995, 24.823], [5.993, 5.993, 26.236], [3.995, 5.993, 27.648], [3.995, 3.995, 29.061], [5.993, 3.995, 30.473], [5.993, 5.993, 31.886], [3.995, 5.993, 33.298]]}, "superlattice_after_relaxing": {"cell_A": [[7.99, 0.0, 0.0], [0.0, 7.99, 0.0], [0.0, 0.0, 34.004]], "symbols": ["Ge", "Ge", "Ge", "Sn", "Si", "Ge", "Ge", "Ge", "Ge", "Ge", "Ge", "Ge", "Ge", "Ge", "Ge", "Ge", "Ge", "Sn", "Ge", "Si", "Ge", "Si", "Ge", "Si", "Ge", "Ge", "Si", "Ge", "Ge", "Ge", "Ge", "Ge", "Ge", "Ge", "Ge", "Sn", "Ge", "Ge", "Ge", "Ge", "Ge", "Sn", "Ge", "Si", "Ge", "Ge", "Si", "Ge", "Ge", "Ge", "Ge", "Ge", "Ge", "Ge", "Ge", "Ge", "Ge", "Ge", "Ge", "Ge", "Ge", "Ge", "Ge", "Ge", "Ge", "Ge", "Ge", "Ge", "Ge", "Ge", "Ge", "Ge", "Ge", "Ge", "Ge", "Ge", "Ge", "Ge", "Ge", "Ge", "Ge", "Ge", "Ge", "Ge", "Ge", "Ge", "Ge", "Ge", "Ge", "Ge", "Ge", "Ge", "Ge", "Ge", "Ge", "Ge"], "positions_A": [[0.088, 0.009, 0.659], [2.029, 7.975, 2.114], [2.113, 1.986, 3.516], [0.008, 1.975, 5.015], [7.956, 7.906, 6.503], [1.991, 7.98, 7.81], [2.021, 2.007, 9.228], [0.006, 2.007, 10.627], [7.992, 4.0, 0.756], [2.017, 4.016, 2.154], [1.994, 6.009, 3.589], [7.973, 6.009, 5.037], [0.009, 4.07, 6.495], [2.019, 4.004, 7.835], [2.013, 5.984, 9.221], [0.008, 5.984, 10.624], [3.916, -0.028, 0.603], [5.972, 7.954, 2.141], [5.87, 2.088, 3.583], [3.982, 2.007, 5.002], [4.027, 0.024, 6.394], [5.996, 7.982, 7.817], [5.971, 1.962, 9.224], [3.991, 2.0, 10.611], [3.996, 4.037, 0.717], [5.976, 4.051, 2.169], [6.0, 5.919, 3.661], [4.013, 5.983, 4.995], [3.98, 3.969, 6.39], [5.969, 3.998, 7.838], [5.977, 6.024, 9.214], [3.988, 5.992, 10.612], [0.081, 0.003, 12.01], [2.029, 7.981, 13.454], [2.11, 1.999, 14.844], [0.021, 2.011, 16.358], [7.979, 3.992, 12.072], [2.027, 3.997, 13.44], [2.01, 5.981, 14.887], [7.985, 5.958, 16.325], [3.925, 0.016, 11.952], [5.973, 7.961, 13.503], [5.871, 2.096, 14.944], [3.968, 2.017, 16.345], [4.008, 3.985, 12.003], [5.964, 4.028, 13.488], [5.987, 5.894, 14.983], [4.004, 5.964, 16.329], [7.985, 7.884, 17.813], [2.02, 7.963, 19.172], [1.996, 1.982, 20.585], [7.989, 1.991, 21.997], [7.987, 7.988, 23.412], [1.992, 7.994, 24.829], [1.994, 1.997, 26.242], [7.986, 1.995, 27.644], [7.99, 7.997, 29.062], [1.994, 8.001, 30.478], [1.999, 2.033, 31.868], [8.007, 2.027, 33.298], [8.013, 4.083, 17.864], [2.022, 4.017, 19.232], [2.032, 6.005, 20.633], [7.985, 5.996, 21.992], [7.99, 3.995, 23.405], [1.992, 3.991, 24.829], [1.997, 5.994, 26.237], [7.987, 6.0, 27.645], [7.98, 3.993, 29.039], [1.993, 3.992, 30.421], [1.982, 5.966, 31.838], [8.013, 5.977, 33.298], [3.996, 8.008, 17.707], [5.966, 7.971, 19.178], [5.992, 1.992, 20.58], [3.995, 1.99, 21.998], [3.997, 8.002, 23.434], [5.997, 7.995, 24.828], [5.997, 1.995, 26.236], [4.0, 1.996, 27.645], [3.996, 7.994, 29.067], [5.998, 7.997, 30.48], [5.995, 2.006, 31.897], [3.983, 2.029, 33.298], [3.967, 3.968, 17.755], [5.966, 4.007, 19.187], [5.956, 5.991, 20.611], [3.999, 5.996, 22.058], [3.994, 3.98, 23.428], [5.997, 3.991, 24.827], [5.994, 5.997, 26.231], [3.999, 5.999, 27.645], [4.007, 3.997, 29.046], [5.999, 3.996, 30.471], [6.008, 5.992, 31.883], [3.974, 5.971, 33.232]]}, "run_times": ["r²SCAN+rVV10 relaxation of a strained layer in VASP, 2 runs (4 to 32 atoms): 76 to 1,796 s each on 16 vCPUs (AMD EPYC, Intel Xeon).", "r²SCAN and HSE06 levels of a strained layer in VASP, 2 runs (4 to 32 atoms): 237 to 2,733 s each on 16 vCPUs (AMD EPYC, Intel Xeon).", "r²SCAN levels of a strained layer, without and with spin–orbit coupling, in VASP, 2 runs (4 to 32 atoms): 44 to 1,256 s each on 16 vCPUs (AMD EPYC).", "r²SCAN relaxation of the superlattice in VASP (96 atoms): 2,054 s on 60 vCPUs (AMD EPYC)."]}